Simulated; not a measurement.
{"series": "Films of Ti(0001) between two crystals of W(110)", "what_changes": "the film's thickness", "about": "These values are gathered from the members' own records, and the series may have further members that aren't given here. A pair of members is compared in the methods that have both. The methods disagree on it if two put it in opposite orders, each by more than any stated margin, and it's otherwise too close to tell if one is within that margin. Signs are counted likewise. A percentage is null where the mean size is within the margin. Agreement between methods doesn't show that they're right.", "quantities": [{"quantity": "the specific resistance at 300 K, in fΩ m²", "methods_and_checks": ["Landauer transmission at zero bias between perfect leads, by plane-wave DFT, with every method on one structure. The value is 1/G − (1/G₁ + 1/G₂)/2, where G₁ and G₂ are the ballistic conductances of the two leads alone. This method missed its lab check. On sharp joins of 27 pairs of elemental metals, the main method differed from the resistances measured in cold, mostly sputtered multilayers by a factor of 1.8 on average, with 16 too high, and several off by over threefold. A magnet counted by a quarter of the sum of its two spins' resistances. Without the 4 pairs that mix most in those samples the mean factor was 1.6. Where two pairs' measurements differ by over 75%, it ordered them rightly 83% of the time. Through a layer of h-BN it was many orders of magnitude under the one measurement, whose transferred sheet may not have been in clean contact. We found no usable measurement for a conducting liner, a residue or a compound's join."], "members": [{"member": "1 atomic plane of Ti(0001)", "note": "15:14:15 cells of W:Ti:W, with their closest rows 0° apart and strains of up to 1.3%. The Ti is partly rebuilt, with its atoms 0.6 Å from its crystal's sites on average, and up to 1.0 Å. r²SCAN's resistance is with spin, and with moments of up to 0.3 μB at or near the film. Without spin the same structure has 1.17 fΩ m² (within 1%). PBEsol and LDA lost those moments, which may be an artefact of r²SCAN, so the value without spin is the one to compare across methods. In PBEsol and LDA: some or all of the moments that the run started with faded. The largest moment between the leads is 0.3 μB in r²SCAN, 0.0 μB in PBEsol and 0.0 μB in LDA.", "r²SCAN": 1.17, "PBEsol": 1.05, "LDA": 0.982}, {"member": "2 atomic planes of Ti(0001)", "note": "15:14:15 cells of W:Ti:W, with their closest rows 0° apart and strains of up to 1.3%. The Ti is buckled or distorted, with its atoms 0.5 Å from its crystal's sites on average, and up to 0.7 Å. r²SCAN's resistance is with spin, and with moments of up to 0.4 μB at or near the film. Without spin the same structure has 2.17 fΩ m² (1% less). PBEsol and LDA lost those moments, which may be an artefact of r²SCAN, so the value without spin is the one to compare across methods. In PBEsol and LDA: some or all of the moments that the run started with faded. The largest moment between the leads is 0.4 μB in r²SCAN, 0.0 μB in PBEsol and 0.0 μB in LDA.", "r²SCAN": 2.19, "PBEsol": 1.9, "LDA": 1.78}, {"member": "4 atomic planes of Ti(0001)", "note": "15:14:15 cells of W:Ti:W, with their closest rows 0° apart and strains of up to 1.3%.", "r²SCAN": 3.5, "PBEsol": 2.99, "LAK": 4.2, "PBEsol+SOC": 3.65}, {"member": "7 atomic planes of Ti(0001)", "note": "15:14:15 cells of W:Ti:W, with their closest rows 0° apart and strains of up to 1.3%.", "r²SCAN": 4.7, "PBEsol": 4.36, "LAK": 5.5, "PBEsol+SOC": 5.02}], "agreement": {"margin": 0.02, "all methods": {"on_each_member's_sign": {"agree": 4, "disagree": 0}, "on_each_pair's_order": {"agree": 6, "disagree": 0}}, "PBEsol against r²SCAN": {"on_each_member's_sign": {"agree": 4, "disagree": 0}, "on_each_pair's_order": {"agree": 6, "disagree": 0}, "mean_difference": -0.315, "mean_absolute_difference_as_percent_of_the_mean_size": 10.9, "mean_absolute_difference_in_changes_between_members_as_percent_of_their_mean_size": 10.3}, "LDA against r²SCAN": {"on_each_member's_sign": {"agree": 2, "disagree": 0}, "on_each_pair's_order": {"agree": 1, "disagree": 0}, "mean_difference": -0.299, "mean_absolute_difference_as_percent_of_the_mean_size": 17.8, "mean_absolute_difference_in_changes_between_members_as_percent_of_their_mean_size": 21.8}, "LAK against r²SCAN": {"on_each_member's_sign": {"agree": 2, "disagree": 0}, "on_each_pair's_order": {"agree": 1, "disagree": 0}, "mean_difference": 0.75, "mean_absolute_difference_as_percent_of_the_mean_size": 18.3, "mean_absolute_difference_in_changes_between_members_as_percent_of_their_mean_size": 8.3}, "PBEsol+SOC against r²SCAN": {"on_each_member's_sign": {"agree": 2, "disagree": 0}, "on_each_pair's_order": {"agree": 1, "disagree": 0}, "mean_difference": 0.235, "mean_absolute_difference_as_percent_of_the_mean_size": 5.7, "mean_absolute_difference_in_changes_between_members_as_percent_of_their_mean_size": 14.2}}}, {"quantity": "the work of adhesion (the least, where several interfaces were parted), in J/m²", "methods_and_checks": ["Plane-wave DFT, at 0 K, with the other methods as single points. Works of adhesion missed our lab check, on 12 similar pairs, nearly all with Cu. Clean cells at 0 K differed from the measurements, most of which were made hot, by 99% of their size on average (10 too high)."], "members": [{"member": "1 atomic plane of Ti(0001)", "note": "15:14:15 cells of W:Ti:W, with their closest rows 0° apart and strains of up to 1.3%. The Ti is partly rebuilt, with its atoms 0.6 Å from its crystal's sites on average, and up to 1.0 Å.", "r²SCAN": 5.47, "PBEsol": 5.65, "RPBE": 4.82}, {"member": "2 atomic planes of Ti(0001)", "note": "15:14:15 cells of W:Ti:W, with their closest rows 0° apart and strains of up to 1.3%. The Ti is buckled or distorted, with its atoms 0.5 Å from its crystal's sites on average, and up to 0.7 Å.", "r²SCAN": 5.16, "PBEsol": 5.42, "RPBE": 4.62}, {"member": "4 atomic planes of Ti(0001)", "note": "15:14:15 cells of W:Ti:W, with their closest rows 0° apart and strains of up to 1.3%.", "r²SCAN": 5.08, "PBEsol": 5.38, "RPBE": 4.53}, {"member": "7 atomic planes of Ti(0001)", "note": "15:14:15 cells of W:Ti:W, with their closest rows 0° apart and strains of up to 1.3%.", "r²SCAN": 5.11, "PBEsol": 5.39, "RPBE": 4.54}], "agreement": {"margin": 0.05, "all methods": {"on_each_member's_sign": {"agree": 4, "disagree": 0}, "on_each_pair's_order": {"agree": 3, "disagree": 0, "too_close_to_tell": 3}}, "PBEsol against r²SCAN": {"on_each_member's_sign": {"agree": 4, "disagree": 0}, "on_each_pair's_order": {"agree": 3, "disagree": 0, "too_close_to_tell": 3}, "mean_difference": 0.255, "mean_absolute_difference_as_percent_of_the_mean_size": 4.9, "mean_absolute_difference_in_changes_between_members_as_percent_of_their_mean_size": 31.1}, "RPBE against r²SCAN": {"on_each_member's_sign": {"agree": 4, "disagree": 0}, "on_each_pair's_order": {"agree": 4, "disagree": 0, "too_close_to_tell": 2}, "mean_difference": -0.577, "mean_absolute_difference_as_percent_of_the_mean_size": 11.1, "mean_absolute_difference_in_changes_between_members_as_percent_of_their_mean_size": 28.7}}}]}